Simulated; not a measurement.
{"formula": "ZrNi2Al5", "space_group": "I4/mmm", "property": "plasma frequency and Fermi velocity", "method": {"name": "r²SCAN", "program": "The DFT code and BoltzTraP2 26.3.1", "known_error": "In our tests on 28 metals, its plasma frequencies missed the measured ones by 13% in the median and were mostly too high, most of all in the magnets Fe and FeSn, at 1.7 and 2.6 times the measured."}, "notes": ["BoltzTraP2 interpolated the bands from 161 irreducible k-points. The sums over the Fermi surface are at 300 K, without spin–orbit coupling. The plasma frequency is Drude's, unscreened. All electrons are taken to have one mean free path λ, which isn't calculated. Correlations that make electrons heavier are left out."], "values": {"plasma_frequency_eV": 4.21, "rms_fermi_velocity_1e5_m_per_s": 5.81, "resistivity_times_mean_free_path_1e-16_ohm_m2": 16.7, "lowest_plasma_frequency_eV": 2.9, "highest_plasma_frequency_eV": 4.74, "resistivity_times_mean_free_path_along_best_axis_1e-16_ohm_m2": 13.3, "resistivity_times_mean_free_path_along_worst_axis_1e-16_ohm_m2": 33.3}, "structure": {"cell": {"a": 3.999, "c": 14.469}, "sites": [["Zr", "2a", 0, 0, 0], ["Ni", "4e", 0, 0, 0.2395], ["Al", "2b", 0, 0, 0.5], ["Al", "8g", 0, 0.5, 0.1483]], "relaxed_in": "r²SCAN", "starting_structure": "a calculated one from the Materials Project"}, "ground_state": {"method": "r²SCAN", "program": "dft", "energy_above_hull_meV_per_atom": 3, "magnetic_order": "none"}, "notes_on_the_results": {"notes": ["The plasma frequency is 4.74 eV in the ab plane and 2.90 along c, with a root mean square of 4.21.", "The resistivity times λ is 13.3 × 10⁻¹⁶ Ω m² in the ab plane and 33.3 along c, with a harmonic mean of 16.7."]}, "run_times": {"this_property": ["r²SCAN single point with band energies, 2 runs (8 atoms, 400 k-points): 18 s (bands at 161 k-points) and 19 s (bands at 87 k-points) on 4 vCPUs (AMD EPYC).", "r²SCAN single point with band energies (8 atoms, 400 k-points, bands at 320 k-points): 6 s on 16 vCPUs (Intel Xeon).", "BoltzTraP2, band interpolation and Boltzmann transport, 2 runs (8 atoms, 5 bands): 6 s (161 irreducible k-points) and 7 s (87 irreducible k-points) on 4 vCPUs (AMD EPYC).", "Together these used 4.9 vCPU-minutes."]}}